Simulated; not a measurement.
{"formula": "InPF6", "space_group": "R-3m", "property": "infrared spectrum", "method": {"name": "r²SCAN, from the harmonic vibrations at Γ and the Born charges", "program": "dft", "known_error": "In our tests of r²SCAN on 200 measured infrared and Raman lines of 41 crystals, half of the frequencies were within 1.6% and nine in ten within 7%, soft ones worst, but no intensity was compared with a measurement."}, "notes": ["By symmetry, the optical modes are 2A1g + 3Eg, seen in Raman spectra alone; 3A2u + 4Eu, seen in infrared spectra alone; and A1u + A2g, seen in neither.", "Only a few kinds of bond are examined in naming a mode's motion, so it may also stretch others.", "The lines are at their harmonic, transverse frequencies. Stability away from Γ wasn't calculated. Intensities are areas, averaged over directions and for a mole of the formula as it's written. A relative one has the largest as 100, and is null where symmetry forbids the line. Brackets give the direction of the field that is absorbed. Only the main shares of the kinetic energy are given.", "The remaining notes are on the crystal's structure and ground state.", "The gap of a halide in r²SCAN is typically 25 to 35% too narrow, by our tests."], "caution": "Some of these results are doubtful; see the notes after them.", "values": {"infrared_active_lines": 7, "strongest_line_cm-1": 792, "its_intensity_km_per_mol": 1257, "total_intensity_km_per_mol": 2587, "highest_polar_longitudinal_frequency_cm-1": 898, "lines": [{"frequency_cm-1": 33, "symmetry": "Eu (⊥ c)", "relative_intensity": 9, "raman_active": false, "kinetic_energy": "In 56%, F 35%"}, {"frequency_cm-1": 34, "symmetry": "Eg", "relative_intensity": null, "raman_active": true, "kinetic_energy": "F 100%", "motion": "turns PF₆ groups"}, {"frequency_cm-1": 45, "symmetry": "A2g", "relative_intensity": null, "raman_active": false, "kinetic_energy": "F 100%", "motion": "turns PF₆ groups"}, {"frequency_cm-1": 45, "symmetry": "A2u (∥ c)", "relative_intensity": 4, "raman_active": false, "kinetic_energy": "In 56%, F 37%"}, {"frequency_cm-1": 299, "symmetry": "Eu (⊥ c)", "relative_intensity": 1, "raman_active": false, "kinetic_energy": "F 100%", "motion": "bends PF₆ groups"}, {"frequency_cm-1": 307, "symmetry": "A1u", "relative_intensity": null, "raman_active": false, "kinetic_energy": "F 100%", "motion": "bends PF₆ groups"}, {"frequency_cm-1": 461, "symmetry": "A1g", "relative_intensity": null, "raman_active": true, "kinetic_energy": "F 100%", "motion": "bends PF₆ groups"}, {"frequency_cm-1": 464, "symmetry": "Eg", "relative_intensity": null, "raman_active": true, "kinetic_energy": "F 100%", "motion": "bends PF₆ groups"}, {"frequency_cm-1": 540, "symmetry": "A2u (∥ c)", "relative_intensity": 7, "raman_active": false, "kinetic_energy": "F 79%, P 21%", "motion": "bends PF₆ groups"}, {"frequency_cm-1": 542, "symmetry": "Eu (⊥ c)", "relative_intensity": 17, "raman_active": false, "kinetic_energy": "F 80%, P 20%", "motion": "bends PF₆ groups"}, {"frequency_cm-1": 555, "symmetry": "Eg", "relative_intensity": null, "raman_active": true, "kinetic_energy": "F 100%", "motion": "stretches P–F antisymmetrically"}, {"frequency_cm-1": 723, "symmetry": "A1g", "relative_intensity": null, "raman_active": true, "kinetic_energy": "F 100%", "motion": "stretches P–F symmetrically"}, {"frequency_cm-1": 792, "symmetry": "Eu (⊥ c)", "relative_intensity": 100, "raman_active": false, "kinetic_energy": "P 60%, F 40%", "motion": "stretches P–F antisymmetrically"}, {"frequency_cm-1": 804, "symmetry": "A2u (∥ c)", "relative_intensity": 67, "raman_active": false, "kinetic_energy": "P 60%, F 40%", "motion": "stretches P–F antisymmetrically"}]}, "structure": {"cell": {"a": 5.368, "c": 14.434}, "sites": [["In", "3a", 0, 0, 0], ["P", "3b", 0, 0, 0.5], ["F", "18h", 0.1422, 0.8578, 0.4353]], "relaxed_in": "r²SCAN", "starting_structure": "a calculated one, made by putting other elements into a structure from the Materials Project or the Crystallography Open Database and relaxing it with the learned potential PET-OMat"}, "ground_state": {"method": "r²SCAN", "program": "dft", "energy_above_hull_meV_per_atom": 34, "magnetic_order": "none"}, "notes_on_the_results": {"notes": ["The Born charges, as means over directions and each element's atoms, are 1.77 for In, 4.05 for P and −0.97 for F. A line's dipole needn't follow from the mean Born charges, since their principal values run from −1.35 to −0.64 for F.", "The polar mode at 33 cm⁻¹ is so soft that a small error in the forces would move it far."]}, "run_times": {"this_property": ["r²SCAN DFPT Γ-point phonons, permittivity and Born charges with their ground state (8 atoms, 108 k-points, further k-points of its own for the field's response): 27 s on 4 vCPUs (Intel Xeon Platinum 8488C)."]}}